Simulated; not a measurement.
{"formula": "CoRu3", "space_group": "P6_3/mmc", "property": "plasma frequency and Fermi velocity", "method": {"name": "r²SCAN", "program": "The DFT code and BoltzTraP2 26.3.1", "known_error": "In our tests on 28 metals, its plasma frequencies missed the measured ones by 13% in the median and were mostly too high, most of all in the magnets Fe and FeSn, at 1.7 and 2.6 times the measured."}, "notes": ["BoltzTraP2 interpolated the bands from 3120 irreducible k-points. The sums over the Fermi surface are at 300 K, without spin–orbit coupling, averaged over magnetic domains. The plasma frequency is Drude's, unscreened. All electrons are taken to have one mean free path λ, which isn't calculated. Correlations that make electrons heavier are left out.", "These are the figures of the magnetic order that is given, and can change much with that order.", "The remaining notes are on the crystal's structure and ground state.", "r²SCAN puts the magnetic metals Cr, Fe and Co too low in energy beside many of their compounds, so one that has been made can seem unstable, most of all where that element is among its competing phases.", "r²SCAN can give a metal moments that are too large, or that the real one lacks, and can choose the wrong order."], "values": {"plasma_frequency_eV": 4.68, "rms_fermi_velocity_1e5_m_per_s": 3.32, "resistivity_times_mean_free_path_1e-16_ohm_m2": 8.15, "lowest_plasma_frequency_eV": 4.47, "highest_plasma_frequency_eV": 5.07, "resistivity_times_mean_free_path_along_best_axis_1e-16_ohm_m2": 6.98, "resistivity_times_mean_free_path_along_worst_axis_1e-16_ohm_m2": 8.89}, "structure": {"cell": {"a": 5.31, "c": 4.185}, "sites": [["Co", "2c", "1/3", "2/3", 0.25], ["Ru", "6h", 0.8295, 0.659, 0.25]], "relaxed_in": "r²SCAN", "starting_structure": "a calculated one from the Open Quantum Materials Database"}, "ground_state": {"method": "r²SCAN", "program": "dft", "energy_above_hull_meV_per_atom": 128, "magnetic_order": "antiferromagnetic"}, "notes_on_the_results": {"notes": ["The plasma frequency is 4.47 eV in the ab plane and 5.07 along c, with a root mean square of 4.68.", "The resistivity times λ is 8.89 × 10⁻¹⁶ Ω m² in the ab plane and 6.98 along c, with a harmonic mean of 8.15."]}, "run_times": {"this_property": ["r²SCAN single point with band energies, 22 runs (16 atoms, 432 k-points, spin-polarised): from 27 s (bands at 75 k-points) to 59 s (bands at 320 k-points) on 16 vCPUs (AMD EPYC), summing to 17 min.", "BoltzTraP2, band interpolation and Boltzmann transport, 5 runs (16 atoms): from 4 s (28 bands, 75 irreducible k-points) to 64 s (32 bands, 3,120 irreducible k-points) on 4 vCPUs, summing to 97 s.", "Together these used 4.5 vCPU-hours."]}}